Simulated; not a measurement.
{"formula": "Ca6Au5Sb", "space_group": "Immm", "property": "electric field gradients and quadrupole couplings", "method": {"name": "r²SCAN", "program": "dft", "known_error": "These runs use's own PAW data, which differ from the ground state's."}, "notes": ["The gradients are for atoms at rest. Vzz is the tensor's principal value of largest size. A coupling is the size of eQVzz/h, for the isotope's tabulated quadrupole moment Q (Stone, IAEA, INDC(NDS)-0833, 2021). A site's number counts its element's sites in the structure's order.", "Spin–orbit coupling is left out, which can move the gradients at and beside Au and Sb. In our tests it moved some heavy elements' by next to nothing, and Bi's in Bi₂Se₃ by over half."], "caution": "Some of these results are doubtful; see the notes after them.", "values": {"sites": {"Ca1": {"Vzz_1e21_V_per_m2": 0.66, "asymmetry": 0.71, "isotope": "43Ca", "quadrupole_coupling_size_MHz": 0.648, "highest_NQR_line_MHz": 0.132}, "Ca2": {"Vzz_1e21_V_per_m2": -0.53, "asymmetry": 0.5, "isotope": "43Ca", "quadrupole_coupling_size_MHz": 0.522, "highest_NQR_line_MHz": 0.109}, "Au1": {"Vzz_1e21_V_per_m2": -12.5, "asymmetry": 0.88, "Vzz_axis": "along c", "isotope": "197Au", "quadrupole_coupling_size_MHz": 165, "highest_NQR_line_MHz": 92.5}, "Au2": {"Vzz_1e21_V_per_m2": 4.2, "asymmetry": 0.15, "Vzz_axis": "along a", "isotope": "197Au", "quadrupole_coupling_size_MHz": 55.5, "highest_NQR_line_MHz": 27.9}, "Au3": {"Vzz_1e21_V_per_m2": -6.37, "asymmetry": 0.13, "Vzz_axis": "along b", "isotope": "197Au", "quadrupole_coupling_size_MHz": 84.2, "highest_NQR_line_MHz": 42.2}, "Sb": {"Vzz_1e21_V_per_m2": -2.93, "asymmetry": 0.16, "isotope": "121Sb", "quadrupole_coupling_size_MHz": 38.5, "highest_NQR_line_MHz": 11.5}}}, "structure": {"cell": {"a": 5.106, "b": 7.378, "c": 15.549}, "sites": [["Ca", "4g", 0, 0.243, 0], ["Ca", "8l", 0, 0.2526, 0.3312], ["Au", "2b", 0, 0.5, 0.5], ["Au", "4i", 0, 0, 0.1648], ["Au", "4j", 0.5, 0, 0.327], ["Sb", "2c", 0.5, 0.5, 0]], "relaxed_in": "r²SCAN", "starting_structure": "a calculated one from the Alexandria database"}, "ground_state": {"method": "r²SCAN", "program": "dft", "energy_above_hull_meV_per_atom": 53, "magnetic_order": "none"}, "notes_on_the_results": {"notes": ["At Au2, a coarser mesh of k-points changes the gradient by 14%.", "At Au3, a coarser mesh of k-points changes the gradient by 9%.", "By Löwdin's projections in the DFT code, Au1's d orbitals hold 9.72 electrons, and dxy + dx²−y² − (dxz + dyz)/2 − dz² is +0.01, with z along the axis of Vzz; Au2's d orbitals hold 9.71 electrons, and dxy + dx²−y² − (dxz + dyz)/2 − dz² is 0.00, with z along the axis of Vzz; Au3's d orbitals hold 9.73 electrons, and dxy + dx²−y² − (dxz + dyz)/2 − dz² is +0.01, with z along the axis of Vzz. These counts move charge from anions to cations, so they compare only between sites with like neighbours, and to about 0.03 electron. A positive imbalance makes Vzz more positive, but uneven p orbitals, which aren't counted, often outweigh it.", "The gradient at Au1, Au2 and Au3 is less sure than the known error says. Those of linear gold(I) were 11 to 38% too small, and those of square-planar gold(III) up to 1.9 mm/s off, most of all where the measured one is near zero.", "At Ca1, Ca2 and Sb, a coarser mesh of k-points may change the gradient by up to a quarter, or by 0.04 × 10²¹ V/m² where it is small.", "Where the asymmetry is near 1, Vzz's sign and axis say little."]}, "run_times": {"this_property": ["r²SCAN single point with electric field gradients (12 atoms, 648 k-points): 97 s on 4 vCPUs (Intel Xeon).", "r²SCAN single point with electric field gradients on a coarser k-mesh as a check (12 atoms, 320 k-points): 1.9 min on 4 vCPUs (Intel Xeon).", "r²SCAN single point (12 atoms, 320 k-points): 16 s on 16 vCPUs (AMD EPYC).", "Together these used 18 vCPU-minutes."]}}